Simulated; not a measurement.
{"series": "Si(CH3)2(CHCH2)* → Si(CH3)(CHCH2)* + CH3*, on the clean faces of conductors", "what_changes": "the face", "about": "These values are gathered from the members' own records, and the series may have further members that aren't given here. A pair of members is compared in the methods that have both. The methods disagree on it if two put it in opposite orders, each by more than any stated margin, and it's otherwise too close to tell if one is within that margin. Signs are counted likewise. A percentage is null where the mean size is within the margin. Agreement between methods doesn't show that they're right.", "quantities": [{"quantity": "the reaction's energy, in eV", "methods_and_checks": ["Plane-wave PAW DFT. rev-vdW-DF2 made the structures and vibrations, from starts that learned potentials proposed, and r²SCAN+rVV10, optB88-vdW and RPBE are single points on those structures. optB88-vdW is close kin to rev-vdW-DF2, so their agreement shows little, and RPBE has no dispersion, so it binds large fragments too weakly. A star marks what is adsorbed. Each fragment is alone in its cell on a clean face, where a film that grows is crowded and rough. Energies are electronic, with no zero-point energy unless they say so. Against 9 binding energies of H, O and small molecules on Ru, Rh and Ir, derived from measurements, the mean absolute error was 0.33 eV (29% of the mean size) in rev-vdW-DF2, 0.49 (43%) in r²SCAN+rVV10, 0.33 (29%) in optB88-vdW and 0.29 (25%) in RPBE. In rev-vdW-DF2, all of them were too strong. RPBE's error is mostly that of NH₃ and two alkanes, which it binds too weakly or not at all. In rev-vdW-DF2, 7 differences between them of over 0.2 eV (0.61 on average) were 25% off, and 100% had the right sign. So rev-vdW-DF2 missed our pass mark (0.2 eV and 25%, with differences under 50% off and 85% right in sign). Trends between faces are barely tested. No measured case had a halogen, a precursor or a large ligand, or was on Mo or a compound."], "members": [{"member": "Cu(111)", "rev-vdW-DF2": 0.95, "r²SCAN+rVV10": 0.8, "optB88-vdW": 1.06, "RPBE": 1.08}, {"member": "η₂-CuAl(001)", "rev-vdW-DF2": 0.2, "r²SCAN+rVV10": 0.26, "optB88-vdW": 0.22, "RPBE": 0.18}, {"member": "θ-CuAl₂(001)", "rev-vdW-DF2": 0.02, "r²SCAN+rVV10": 0.17, "optB88-vdW": -0.04, "RPBE": -0.12}, {"member": "θ-CuAl₂(101)", "note": "Si(CH3)(CHCH2)* moves an atom of the slab by 0.9 Å, so it doesn't simply lie on the face as that was cut.", "rev-vdW-DF2": 0.37, "r²SCAN+rVV10": 0.26, "optB88-vdW": 0.43, "RPBE": 0.39}], "agreement": {"margin": 0.05, "all methods but RPBE": {"on_each_member's_sign": {"agree": 3, "disagree": 0, "too_close_to_tell": 1}, "on_each_pair's_order": {"agree": 5, "disagree": 0, "too_close_to_tell": 1}}, "all methods": {"on_each_member's_sign": {"agree": 3, "disagree": 1}, "on_each_pair's_order": {"agree": 5, "disagree": 0, "too_close_to_tell": 1}}, "r²SCAN+rVV10 against rev-vdW-DF2": {"on_each_member's_sign": {"agree": 3, "disagree": 0, "too_close_to_tell": 1}, "on_each_pair's_order": {"agree": 5, "disagree": 0, "too_close_to_tell": 1}, "mean_difference": -0.0125, "mean_absolute_difference_as_percent_of_the_mean_size": 30.5, "mean_absolute_difference_in_changes_between_members_as_percent_of_their_mean_size": 36.1}, "optB88-vdW against rev-vdW-DF2": {"on_each_member's_sign": {"agree": 3, "disagree": 0, "too_close_to_tell": 1}, "on_each_pair's_order": {"agree": 6, "disagree": 0}, "mean_difference": 0.0325, "mean_absolute_difference_as_percent_of_the_mean_size": 16.2, "mean_absolute_difference_in_changes_between_members_as_percent_of_their_mean_size": 18.6}, "RPBE against rev-vdW-DF2": {"on_each_member's_sign": {"agree": 3, "disagree": 0, "too_close_to_tell": 1}, "on_each_pair's_order": {"agree": 6, "disagree": 0}, "mean_difference": -0.0025, "mean_absolute_difference_as_percent_of_the_mean_size": 20.1, "mean_absolute_difference_in_changes_between_members_as_percent_of_their_mean_size": 28.7}}}, {"quantity": "the barrier, as the rise from the reactants to the highest of them, the top and the products, in eV", "methods_and_checks": ["Plane-wave PAW DFT. rev-vdW-DF2 made the structures and vibrations, from starts that learned potentials proposed, and r²SCAN+rVV10, optB88-vdW and RPBE are single points on those structures. optB88-vdW is close kin to rev-vdW-DF2, so their agreement shows little, and RPBE has no dispersion, so it binds large fragments too weakly. A star marks what is adsorbed. Each fragment is alone in its cell on a clean face, where a film that grows is crowded and rough. Energies are electronic, with no zero-point energy unless they say so. Against 15 barriers of small molecules on Ru, Rh, Ir and NiAl, derived from measurements (three are those of functionals that match molecular beams, one of them RPBE), the mean absolute error was 0.41 eV (46% of the mean size) in rev-vdW-DF2, 0.50 (55%) in r²SCAN+rVV10, 0.35 (39%) in optB88-vdW and 0.16 (18%) in RPBE. On average rev-vdW-DF2 put the 7 from the gas 0.56 eV (77%) too low, the 5 splittings on the surface 0.29 eV (31%) too low and the 3 recombinations 0.28 eV (22%) too high. In rev-vdW-DF2, 29 differences between them of over 0.2 eV (0.87 on average) were 58% off, and 86% had the right sign. So rev-vdW-DF2 missed our pass mark (0.2 eV and 25%, with differences under 50% off and 85% right in sign). RPBE met it. Trends between faces are barely tested. No measured case had a halogen, a precursor or a large ligand, or was on Mo or a silicide."], "members": [{"member": "Cu(111)", "rev-vdW-DF2": 1.4, "r²SCAN+rVV10": 1.33, "optB88-vdW": 1.48, "RPBE": 1.53}, {"member": "η₂-CuAl(001)", "note": "On a rigid slab the saddle has no imaginary mode, so its lowest one is left out of the rates. The top moves an atom of the slab by 1.04 Å, so it doesn't simply lie on the face as that was cut.", "rev-vdW-DF2": 1.15, "r²SCAN+rVV10": 1.28, "optB88-vdW": 1.14, "RPBE": 1.2}, {"member": "θ-CuAl₂(001)", "rev-vdW-DF2": 1.03, "r²SCAN+rVV10": 1.24, "optB88-vdW": 1.06, "RPBE": 1.03}, {"member": "θ-CuAl₂(101)", "note": "Si(CH3)(CHCH2)* moves an atom of the slab by 0.9 Å, so it doesn't simply lie on the face as that was cut.", "rev-vdW-DF2": 0.92, "r²SCAN+rVV10": 0.95, "optB88-vdW": 0.97, "RPBE": 0.98}], "agreement": {"margin": 0.05, "all methods but RPBE": {"on_each_member's_sign": {"agree": 4, "disagree": 0}, "on_each_pair's_order": {"agree": 4, "disagree": 0, "too_close_to_tell": 2}}, "all methods": {"on_each_member's_sign": {"agree": 4, "disagree": 0}, "on_each_pair's_order": {"agree": 3, "disagree": 0, "too_close_to_tell": 3}}, "r²SCAN+rVV10 against rev-vdW-DF2": {"on_each_member's_sign": {"agree": 4, "disagree": 0}, "on_each_pair's_order": {"agree": 4, "disagree": 0, "too_close_to_tell": 2}, "mean_difference": 0.075, "mean_absolute_difference_as_percent_of_the_mean_size": 9.8, "mean_absolute_difference_in_changes_between_members_as_percent_of_their_mean_size": 60.3}, "optB88-vdW against rev-vdW-DF2": {"on_each_member's_sign": {"agree": 4, "disagree": 0}, "on_each_pair's_order": {"agree": 6, "disagree": 0}, "mean_difference": 0.0375, "mean_absolute_difference_as_percent_of_the_mean_size": 3.8, "mean_absolute_difference_in_changes_between_members_as_percent_of_their_mean_size": 18.6}, "RPBE against rev-vdW-DF2": {"on_each_member's_sign": {"agree": 4, "disagree": 0}, "on_each_pair's_order": {"agree": 5, "disagree": 0, "too_close_to_tell": 1}, "mean_difference": 0.06, "mean_absolute_difference_as_percent_of_the_mean_size": 5.3, "mean_absolute_difference_in_changes_between_members_as_percent_of_their_mean_size": 25.6}}}]}